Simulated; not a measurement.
{"formula": "Na2UGeSe4", "space_group": "P2/m", "property": "effective masses", "method": {"name": "r²SCAN+rVV10 without spin–orbit coupling or phonons, as the bare bands' conductivity masses, averaged over each edge's carriers at 300 K", "program": "The DFT code and BoltzTraP2 26.3.1"}, "notes": ["A carrier's mass is the harmonic mean over directions.", "The distance to the next band is the least at one k-point, among the states within 0.1 eV of the edge.", "The moments are held in their order, which a real crystal may have lost at 300 K. Another order, even of nearly the same energy, can halve or double a heavy mass.", "Values are capped at 50 mₑ. A heavier mass is only rough, and the interpolation's noise can make it far too light.", "In reality an actinide's 5f bands are much changed by spin–orbit coupling and by correlation, which are left out, so the figures for any edge that is made of them are only a rough guide.", "The remaining notes are on the crystal's structure and ground state.", "A partly filled 5f shell has several states in r²SCAN, and a calculation can end in one that is up to 0.1 eV per atom above the lowest, with another gap and another ranking of the magnetic orders.", "The ground state's moments on uranium are the spins alone, without the orbital moments that spin–orbit coupling brings. The real moments on uranium, and their order, may be quite different, or they may vanish.", "r²SCAN puts the filled 5f levels of uranium too high and the empty ones too low, so the real gap may be much wider than r²SCAN's.", "r²SCAN+rVV10 can choose the wrong magnetic order, or give one to a crystal that really has none."], "caution": "Some of these results are doubtful; see the notes after them.", "values": {"electron_mass_mₑ": 5.7, "electron_masses_by_direction_mₑ": {"along b": 3.0, "along c": 5.5, "normal to the bc plane": "over 50"}, "electron_density_of_states_mass_mₑ": 4.2, "effective_density_of_conduction_states_at_300_K_per_cm3": 2.2e+20, "distance_to_the_next_conduction_band_of_its_spin_eV": 0.13, "hole_mass_mₑ": 1.6, "hole_masses_by_direction_mₑ": {"along b": 0.52, "along c": "over 50", "normal to the bc plane": "over 50"}, "hole_density_of_states_mass_mₑ": 4.6, "effective_density_of_valence_states_at_300_K_per_cm3": 2.5e+20, "distance_to_the_next_valence_band_of_its_spin_eV": 0.37}, "structure": {"cell": {"a": 7.139, "b": 4.147, "c": 7.132, "beta": 109}, "sites": [["Na", "1a", 0, 0, 0], ["Na", "1e", 0.5, 0.5, 0], ["U", "1f", 0, 0.5, 0.5], ["Ge", "1g", 0.5, 0, 0.5], ["Se", "2m", 0.2456, 0, 0.7314], ["Se", "2n", 0.2535, 0.5, 0.2745]], "relaxed_in": "r²SCAN+rVV10", "starting_structure": "a calculated one from the Alexandria database"}, "ground_state": {"method": "r²SCAN+rVV10", "program": "dft", "energy_above_hull_meV_per_atom": 38, "magnetic_order": "antiferromagnetic"}, "notes_on_the_results": {"notes": ["Electrons: 2.97 mₑ along b, 5.46 along c and 96 normal to the bc plane, with a harmonic mean of 5.66. Their density-of-states mass, with all bands and valleys, is 4.23 mₑ. At the edge's own wavevector, the next band of its spin lies 0.20 eV higher. Among the states within 0.1 eV of the edge, that vertical distance falls to about 0.13 eV.", "Holes: 0.52 mₑ along b, 110 along c and 30000 normal to the bc plane, with a harmonic mean of 1.56. Their density-of-states mass, with all bands and valleys, is 4.60 mₑ. At the edge's own wavevector, the next band of its spin lies 0.51 eV lower. Among the states within 0.1 eV of the edge, that vertical distance falls to about 0.37 eV.", "The gap of these bands, 0.58 eV, is well under HSE06's, 1.81, so their edges may be other states than the real ones, or have other shapes.", "The magnetic cell is twice as large as the crystal's primitive cell. That folds the bands, so the next band can be the same one, brought from another wavevector."], "on_the_method": {"known_error": "We have no test on magnets or on bands as narrow as its electrons', whose masses depend strongly on the functional, and whose real carriers often hop as small polarons."}}, "run_times": {"this_property": ["r²SCAN+rVV10 single point with band energies, 6 runs (16 atoms, 120 k-points, spin-polarised): from 25 s (bands at 1 k-point) to 3.1 min (bands at 320 k-points) on 16 vCPUs, summing to 9.8 min.", "BoltzTraP2, band interpolation and Boltzmann transport (16 atoms, 10 bands, 453 irreducible k-points): 7 s on 4 vCPUs (AMD EPYC).", "Together these used 2.6 vCPU-hours."]}}